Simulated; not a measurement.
{"formula": "Bi12SnO20", "space_group": "I23", "property": "point defect", "of": {"defect": "N on O's site", "site": ["O", "8c", 0.3894, 0.3894, 0.3894]}, "method": {"name": "HSE06 supercell at one k-point, with the atoms held where r²SCAN left them after a search in PBEsol, and corrected for its size", "program": "VASP 6.6.1, with our DFT code for the band gap and the permittivities, and pydefect 0.10.1 for the correction", "known_error": "Only two deep acceptors' levels were checked, which were 0.06 and 0.13 eV deeper than measured."}, "notes": ["Charges from +3 to −1 were calculated, in a supercell of 66 atoms whose images lie 10.3 Å apart. There, at one mean-value k-point, away from Γ, VASP relaxed 18 defect structures with PBEsol, and then, with r²SCAN, the best at each charge that the defect held. A relaxation stops, often at its first step in the second functional, once it is predicted to gain under 4 meV more in the first or 8 meV in the second, and that gain is counted. One that runs out of steps may have up to 50 meV left. The size correction (after Kumagai and Oba) uses a static permittivity of 39. Of three sites it is on the one that is lowest at a charge of −1, by 0.00 and 0.04 eV in PBEsol. Its other charges were started only there, and on another site its levels may differ.", "In such a compound of Bi, HSE06's gap may be too wide as well as too narrow, and the levels' depths err with it.", "The remaining notes are on the crystal's structure and ground state.", "With spin–orbit coupling a gap in r²SCAN is usually too narrow, so it needn't be nearer the real one than the gap without."], "caution": "Some of these results are doubtful; see the notes after them.", "values": {"host_band_gap_eV": 3.52, "stable_charges": [3, -1], "further_charges_may_be_stable": true, "transition_levels": [{"charges": "+3/-1", "above_valence_band_eV": 1.4, "below_conduction_band_eV": 2.11}]}, "structure": {"cell": {"a": 10.26}, "sites": [["Bi", "24f", 0.0153, 0.1767, 0.3198], ["Sn", "2a", 0, 0, 0], ["O", "8c", 0.1888, 0.1888, 0.1888], ["O", "8c", 0.3894, 0.3894, 0.3894], ["O", "24f", 0.0119, 0.3661, 0.7455]], "relaxed_in": "r²SCAN", "starting_structure": "a calculated one from the Materials Cloud three-dimensional crystals database, as copied in the data set Massive Atomic Diversity"}, "ground_state": {"method": "r²SCAN", "program": "our DFT code", "energy_above_hull_meV_per_atom": 16, "magnetic_order": "none"}, "notes_on_the_results": {"notes": ["VASP then ran HSE06 on six of the defect's structures and on the perfect cell, with the atoms held. Those are the states that were stable in r²SCAN or might become so, and the hybrid hasn't tested any other charge. The valence-band top is the perfect cell's highest level, moved by r²SCAN's step from its k-point to the true top, and the gap of 3.5 eV is HSE06's by our DFT code. These values leave out spin–orbit coupling, which narrows the ground state's gap by 0.28 eV.", "As the Fermi level rises through the gap, the defect's charge goes from +3 to −1. (+3/−1) lies 1.40 eV above the valence-band top and 2.11 eV below the conduction-band bottom. It takes more than one electron at once (negative U), and there the charge +2 lies 0.37 eV higher, +1 lies 0.55 eV higher and 0 lies 0.28 eV higher.", "Counting from the valence-band top, the study from r²SCAN's energies, in the same gap, has (+3/−1) at 1.30 eV.", "At a charge of −1, it has 1 Sn at 2.03 Å and 3 Bi at 2.43 Å, where O had 1 Sn at 1.97 Å and 3 Bi at 2.60 Å. At a charge of +3, with two unpaired electrons and 85% of the atoms' spin on one N and one O, it has 1 O at 1.25 Å, where O had 1 Sn at 1.97 Å (of which 1 Sn is now 2.32 Å away), and one O atom has moved 2.2 Å towards the defect's site.", "No charge more positive than +3 was calculated, though it may reach one, so a level may be missing. Each charge's spin was chosen in PBEsol, at a k-point that splits degenerate levels, so a higher one may be the true one. Only the nearest neighbours are listed, so longer bonds may be left out.", "The remaining notes are on the crystal's structure and ground state.", "The ground state's band edges weren't searched for again with spin–orbit coupling, so its gap with that may be too wide.", "Without spin–orbit coupling, a wide gap in r²SCAN of an oxide of Bi is typically within about 10% of the measured edge of absorption."]}, "run_times": {"this_property": ["Our DFT code, r²SCAN single point (33 atoms, 5×5×5 k-mesh): 16 s on 16 vCPUs (AMD EPYC).", "Our DFT code, HSE06 single point with band energies (33 atoms, 3×3×3 k-mesh, bands at 1 k-point): 96 s on 16 vCPUs (AMD EPYC).", "Our DFT code, r²SCAN single point with band energies (33 atoms, 32 k-points, bands at 4 k-points): 24 s on 4 vCPUs (AMD EPYC).", "Our DFT code, r²SCAN DFPT Γ-point phonons, permittivity and Born charges with their ground state (33 atoms, 3×3×3 k-mesh, further k-points of its own for the field's response): 2.4 min on 16 vCPUs (AMD EPYC).", "pydefect, finite-size charge corrections, 28 runs: 2 to 5 s each on 4 vCPUs, summing to 77 s.", "Its runs, timed or not, include those on the perfect crystal, and the semilocal search for the defect's structures."]}}